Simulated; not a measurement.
{"formula": "PuSb", "space_group": "P4/mmm", "property": "magnetic ground state among collinear orders", "method": {"name": "r²SCAN+rVV10", "program": "dft", "known_error": "On compounds of Ce, Yb and the actinides in our tests, it told rightly whether a magnet has a net moment or is an antiferromagnet in 29 of 41, and gave moments to 30 of 43 that have no magnetic order."}, "notes": ["The moments are spins alone, and a site's is that within a sphere whose radius is about 0.4 of its atom's shortest bond.", "The values with spin–orbit coupling rest on a further run, with no atom moved and the spins started along c. All the others leave it out. A small change in an actinide's spin doesn't show that the coupling matters little.", "A partly filled 5f shell has several states in r²SCAN, and a calculation can end in one that is up to 0.1 eV per atom above the lowest, with another gap and another ranking of the magnetic orders. In our tests, r²SCAN's volumes for metals with moments on plutonium ran from 6% too small to 10% too large. An order of the 5f electrons can distort a crystal far more here than it really does: in our tests it strained a cubic one by 3.5%.", "The moments on plutonium are the spins alone, without the orbital moment, which opposes the spin and is usually as large or larger. The real moments on plutonium, and their order, may be quite different, and in many such metals they vanish. With five 5f electrons plutonium's real moment is about 1 μB at most, and with six it is zero, so a larger spin here doesn't mean a larger real moment.", "The fillings of the 5f orbitals in these states weren't compared, so some of the difference between them may not be a coupling of the spins.", "DFT can miss strong correlation in the 5f bands of plutonium, so the real states at the Fermi level may be quite different.", "r²SCAN+rVV10 can give a metal moments that are too large, or that the real one lacks, and can choose the wrong order."], "caution": "Some of these results are doubtful; see the notes after them.", "structure": {"cell": {"a": 3.708, "c": 3.941}, "sites": [["Pu", "1a", 0, 0, 0], ["Sb", "1d", 0.5, 0.5, 0.5]], "relaxed_in": "r²SCAN+rVV10", "starting_structure": "a calculated one from the Materials Project"}, "values": {"magnetic_order": "antiferromagnetic", "kind_of_order_is_decided_in_this_method": true, "net_moment_μB_per_formula_unit": 0.0, "site_moments_μB": {"Pu": [5.25, -5.25]}, "with_spin_orbit": {"sizes_of_spin_moments_μB": {"Pu": 5.05}}, "without_it_on_the_same_k_points": {"sizes_of_spin_moments_μB": {"Pu": 5.25}}, "list_of_orders_from_another_structure_or_filling": [{"order": "the ground state's order (spins opposed in 1/3 of the Pu–Pu pairs at 3.78 Å)", "energy_meV_per_magnetic_atom": -95}, {"order": "parallel spins", "energy_meV_per_magnetic_atom": 0}, {"order": "spins opposed in all of the Pu–Pu pairs at 3.78 Å", "energy_meV_per_magnetic_atom": 127}, {"order": "spins opposed in 2/3 of the Pu–Pu pairs at 3.78 Å", "energy_meV_per_magnetic_atom": 136}]}, "measured": ["Measured on PuSb (Fm-3m): net moment 0.335 μB/atom (by magnetisation measurements).", "Measured on PuSb (Fm-3m): saturation moment per atom 0.335 μB (magnetization along the easy [100] axis)."], "ground_state": {"method": "r²SCAN+rVV10", "program": "dft", "energy_above_hull_meV_per_atom": 95}, "notes_on_the_results": {"notes": ["By their coarse meshes of k-points, the list's energies can be several meV off.", "In a separate calculation of its elastic constants at 0 K, a strain lowered the structure's energy, so it came out mechanically unstable. These values are for it undistorted.", "The crystal's relaxation began in space group Pm-3m with 2 atoms in the primitive cell, and didn't keep that symmetry.", "The crystal lies 95 meV per atom above another structure of this formula, a measured one (COD 1537951) in space group Fm-3m.", "Spins are parallel out to 3.71 Å, and opposed in all of the Pu–Pu pairs at 3.94 Å and in none at 5.24 Å. The spins form alternating (001) layers, 3.9 Å apart. In the usual cubic axes of the undistorted crystal, they are (100) layers.", "This is the lowest state found from four collinear starts. The list's distances and energies, per Pu, are from rougher runs with fewer k-points, on the structure to which parallel spins first relaxed. With the two compared states relaxed and with the full k-points, this state lies 33 meV per Pu below parallel spins.", "Parallel spins gain 80 meV per Pu by a distortion that changes the crystal's symmetry, to which an opposed order led, and the comparison allows for that. Much of that gain may come from another filling of the f orbitals, and not from the atoms' moves.", "The list is from before parallel spins gained 80 meV per Pu, so its differences hold much of that gain, and aren't couplings of the spins.", "Spin–orbit coupling takes the ground state's density of states at the Fermi level from 0.78 to 1.49 per eV per atom. So large a change may come from a sharp peak, and is then unreliable."]}}